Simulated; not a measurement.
{"formula": "LaAlO3", "space_group": "P-1", "property": "Bader charges", "method": {"name": "r²SCAN, with Bader's analysis of the density", "program": "our DFT code", "known_error": "In our tests on over 100 crystals, our DFT code's and VASP's mean charges of an element differed by 0.01 e in the median, and by about 0.3 e at most, in perchlorates, where our DFT code's match a calculation with all the electrons."}, "notes": ["Sites are numbered by element in the order of the structure's list, and are given only where an element's atoms differ by 0.05 e or more.", "A Bader charge is not an oxidation state: in a salt it's usually smaller, and in an alloy it also counts how the atoms share the space.", "Our own script averages the atoms' charges, and gives any maximum of the density on a bond between two like atoms of a non-metal or metalloid to those atoms.", "The remaining notes are on the crystal's structure and ground state.", "The gap in r²SCAN is typically 20 to 30% too narrow, by our tests."], "values": {"mean_charges_e": {"La": 2.2, "Al": 2.55, "O": -1.58}, "charges_of_unlike_sites_e": {"O1": -1.53, "O2": -1.55, "O3": -1.53, "O4": -1.67, "O5": -1.69, "O6": -1.54, "O7": -1.53, "O8": -1.53, "O9": -1.68}, "mean_basin_volumes_Å3": {"La": 18.7, "Al": 3.5, "O": 15.8}}, "structure": {"cell": {"a": 6.81, "b": 6.87, "c": 9.718, "alpha": 70.23, "beta": 82.98, "gamma": 77.92}, "sites": [["La", "2i", 0.0654, 0.4125, 0.3349], ["La", "2i", 0.2401, 0.2462, 0.998], ["La", "2i", 0.4091, 0.7836, 0.3589], ["Al", "2i", 0.0644, 0.0248, 0.6998], ["Al", "2i", 0.2776, 0.7695, 0.9868], ["Al", "2i", 0.4078, 0.6631, 0.7103], ["O", "2i", 0.0502, 0.7236, 0.4052], ["O", "2i", 0.118, 0.5874, 0.0678], ["O", "2i", 0.143, 0.1082, 0.2628], ["O", "2i", 0.149, 0.0092, 0.8676], ["O", "2i", 0.2624, 0.9007, 0.6046], ["O", "2i", 0.2721, 0.4584, 0.7418], ["O", "2i", 0.3939, 0.8444, 0.1077], ["O", "2i", 0.3967, 0.405, 0.4103], ["O", "2i", 0.4754, 0.6904, 0.869]], "relaxed_in": "r²SCAN", "starting_structure": "a calculated one from the Alexandria database"}, "ground_state": {"method": "r²SCAN", "program": "our DFT code", "energy_above_hull_meV_per_atom": 84, "magnetic_order": "none"}, "notes_on_the_results": {"notes": ["The remaining notes are on the crystal's structure and ground state.", "The crystal lies 84 meV per atom above another structure of this formula, a measured one (COD 1521190) in space group R-3c."]}, "run_times": {"this_property": ["Our DFT code, r²SCAN single point with Bader charges (30 atoms, 112 k-points): 26 s on 16 vCPUs (AMD EPYC)."]}}